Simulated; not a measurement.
{"formula": "Fe4Ti2O9", "space_group": "P1", "property": "relaxed structure and formation energy", "method": {"name": "r²SCAN+U (U = 2.5 eV on Fe and 1.4 eV on Ti)", "program": "dft", "known_error": "On oxides and halides with a U in our tests, it missed measured formation enthalpies by 0.03 eV per atom and volumes by 1% on average. Its competing phases and elements may have used any of our builds. Put on one zero, their energies agreed within 0.13 meV per atom in nine of ten, but about one magnetic run in fifty ended in another state."}, "notes": ["A learned potential took the relaxation's first steps, and DFT finished it. No distortion of lower symmetry was looked for, except any that an order of spins or orbitals brings, so the crystal may be unstable against one.", "The hull is built from a list of measured and predicted phases of these elements, in the same method. Most of those were relaxed by a learned potential and then loosely by DFT, which in a few left the potential's cell as it was.", "The energies of the metals with a U, and of O₂, F₂ and Cl₂, each have a shift that is fitted to measured formation enthalpies.", "A label such as Fe1 counts that element's sites, in the structure's order.", "The formation energy is relative to Fe's fitted energy, Ti's fitted energy and O₂'s fitted energy.", "In our tests on oxides, the gap in r²SCAN with a U missed measured ones by 0.5 eV on average, and was about as often too wide as too narrow.", "r²SCAN+U can choose the wrong magnetic order, or give one to a crystal that really has none."], "caution": "Some of these results are doubtful; see the notes after them.", "structure": {"cell": {"a": 5.512, "b": 7.434, "c": 8.841, "alpha": 112.78, "beta": 105.92, "gamma": 95.39}, "sites": [["Fe", "1a", 0, 0, 0], ["Fe", "1a", -0.0059, 0.4898, -0.0042], ["Fe", "1a", 0.2356, 0.3781, 0.3366], ["Fe", "1a", 0.3099, 0.3333, 0.6602], ["Fe", "1a", 0.3254, 0.8326, 0.6694], ["Fe", "1a", 0.6575, 0.171, 0.3388], ["Fe", "1a", 0.6618, 0.6636, 0.3334], ["Fe", "1a", 0.8951, 0.0407, 0.6641], ["Ti", "1a", 0.2423, 0.8722, 0.3343], ["Ti", "1a", 0.5787, 0.7113, 0.0077], ["Ti", "1a", 0.5831, 0.2167, 0.0027], ["Ti", "1a", 0.8947, 0.5385, 0.6635], ["O", "1a", 0.0059, 0.3316, 0.7619], ["O", "1a", 0.0168, 0.3586, 0.4834], ["O", "1a", 0.2097, 0.0357, 0.5546], ["O", "1a", 0.2314, 0.046, 0.8742], ["O", "1a", 0.2309, 0.0564, 0.2342], ["O", "1a", 0.3268, 0.6469, 0.783], ["O", "1a", 0.3357, 0.6787, 0.4387], ["O", "1a", 0.362, 0.6856, 0.1286], ["O", "1a", 0.5522, 0.3624, 0.2161], ["O", "1a", 0.5587, 0.3929, 0.5541], ["O", "1a", 0.5584, 0.3981, 0.9009], ["O", "1a", 0.6437, 0.9737, 0.439], ["O", "1a", 0.6684, 0.9846, 0.0867], ["O", "1a", 0.674, 0.0048, 0.7929], ["O", "1a", 0.878, 0.7069, 0.888], ["O", "1a", 0.9037, 0.712, 0.197], ["O", "1a", 0.9223, 0.7397, 0.5837], ["O", "1a", 0.965, 0.2839, 0.0941]], "relaxed_in": "r²SCAN+U (U = 2.5 eV on Fe and 1.4 eV on Ti)", "before_relaxation": {"source": "a calculated one from the Materials Project", "space_group": "P1", "cell": {"a": 5.519, "b": 7.599, "c": 8.888, "alpha": 113.31, "beta": 105.12, "gamma": 95.85}, "sites": [["Fe", "1a", 0, 0, 0], ["Fe", "1a", 0.0031, 0.4962, 0.0017], ["Fe", "1a", 0.2377, 0.3721, 0.3306], ["Fe", "1a", 0.3143, 0.3326, 0.6652], ["Fe", "1a", 0.3291, 0.8312, 0.6689], ["Fe", "1a", 0.6508, 0.1746, 0.3362], ["Fe", "1a", 0.6705, 0.6708, 0.3384], ["Fe", "1a", 0.9053, 0.0387, 0.6618], ["Ti", "1a", 0.2581, 0.8768, 0.337], ["Ti", "1a", 0.5849, 0.7173, 0.0075], ["Ti", "1a", 0.5869, 0.222, 0.0049], ["Ti", "1a", 0.9003, 0.5336, 0.6624], ["O", "1a", 0.015, 0.3311, 0.7594], ["O", "1a", 0.0232, 0.3504, 0.4787], ["O", "1a", 0.2126, 0.0348, 0.5557], ["O", "1a", 0.238, 0.0473, 0.8751], ["O", "1a", 0.2435, 0.0494, 0.2291], ["O", "1a", 0.3371, 0.646, 0.7823], ["O", "1a", 0.3438, 0.6827, 0.4347], ["O", "1a", 0.3702, 0.6866, 0.1281], ["O", "1a", 0.5488, 0.36, 0.218], ["O", "1a", 0.565, 0.3865, 0.5527], ["O", "1a", 0.5647, 0.3974, 0.9025], ["O", "1a", 0.6492, 0.9835, 0.4441], ["O", "1a", 0.677, 0.9868, 0.0916], ["O", "1a", 0.6819, 0.0038, 0.795], ["O", "1a", 0.8826, 0.7044, 0.8871], ["O", "1a", 0.9057, 0.7198, 0.2011], ["O", "1a", 0.9303, 0.733, 0.5852], ["O", "1a", 0.9653, 0.2845, 0.0908]]}}, "values": {"formation_energy_eV_per_atom": -2.261, "energy_above_hull_meV_per_atom": 35, "band_gap_eV": 0.79, "gap_is_direct": false, "least_direct_gap_eV": 0.88, "density_g_per_cm3": 4.92, "volume_Å3_per_atom": 10.43, "magnetic_order": "ferrimagnetic", "kind_of_order_is_decided_in_this_method": true, "net_moment_μB_per_formula_unit": 5.0, "dimensions_of_bonding": 3, "is_polar": true, "nearest_neighbours_Å": {"Ti–O": 1.83, "Fe–O": 1.93}, "neighbours": {"Fe1, Fe4, Fe5 and Fe8": "6 O at 1.93 to 2.22 Å [FeO₆ octahedron, uneven bonds, angles 75 to 107°]", "Fe2, Fe3, Fe6 and Fe7": "6 O at 1.97 to 2.27 Å [FeO₆ octahedron, uneven bonds, angles 74 to 110°]", "Ti1, Ti2, Ti3 and Ti4": "6 O at 1.83 to 2.24 Å [TiO₆ octahedron, uneven bonds, angles 77 to 107°]", "O1, O2, O12 and O18": "3 Fe at 1.93 to 2.15 Å and 1 Ti at 1.97 to 2.10 Å", "O3, O4, O5, O9, O10 and O17": "1 Ti at 1.83 to 1.97 Å and 3 Fe at 1.97 to 2.27 Å", "O6, O8, O11 and O13": "2 Ti (1 at 1.84 to 1.93 and 1 at 2.12 to 2.24 Å) and 2 Fe at 2.00 to 2.25 Å", "O7": "3 Fe (1 at 1.93, 1 at 2.01 and 1 at 2.23 Å) and 1 Ti at 2.02 Å", "O14": "3 Fe (1 at 1.95, 1 at 1.96 and 1 at 2.20 Å) and 1 Ti at 2.14 Å", "O15": "2 Ti at 1.93 and 2.19 Å and 2 Fe at 1.97 and 2.23 Å", "O16": "2 Ti at 1.90 and 2.09 Å and 2 Fe at 2.12 Å"}, "shortest_distances_of_other_pairs_Å": {"Fe–Ti": 2.87, "Fe–Fe": 2.91, "Ti–Ti": 3.66}, "lowest_mixture_of_other_formulas": [{"formula": "FeTiO3", "space_group": "P-1", "share_of_atoms": 0.667, "formation_energy_eV_per_atom": -2.592, "structure_is_from": "the Materials Project"}, {"formula": "Fe2O3", "space_group": "R-3c", "share_of_atoms": 0.333, "formation_energy_eV_per_atom": -1.703, "structure_is_from": "the Materials Project"}], "energy_above_that_mixture_meV_per_atom": 35}, "notes_on_the_results": {"notes": ["Through its 6 O, each Fe shares faces with 0 to 1 Fe and 0 to 1 Ti, edges with 0 to 3 Fe and 0 to 3 Ti, and corners with 3 to 8 Fe (Fe–O–Fe 112 to 131°) and 1 to 6 Ti. Through their 6 O, Ti1, Ti3 and Ti4 each share a face with 1 Fe, edges with 3 Fe, and corners with 7 Fe and 2 Ti (Ti–O–Ti 132 to 140°). Through its 6 O, Ti2 shares a face with 1 Fe, edges with 3 Fe, and corners with 3 Fe and 6 Ti (Ti–O–Ti 132 to 140°).", "No other structure of this formula was found to lie lower.", "Occupations of the d shells' natural orbitals, out of 1 for each spin, with U = 2.5 eV on Fe and 1.4 eV on Ti: Fe1, majority 1.00 × 3, 0.99 × 2 and minority 0.27, 0.23, 0.12, 0.10 × 2; Fe2, majority 0.99 × 4, 0.98 and minority 0.95, 0.15, 0.09, 0.05, 0.04; Fe3, majority 1.00 × 3, 0.99, 0.98 and minority 0.91, 0.13, 0.10, 0.04 × 2; Fe4, majority 1.00 × 3, 0.99 × 2 and minority 0.27, 0.24, 0.15, 0.09 × 2. Other sites are left out.", "The electrons with a U may settle in several states, and this is the lowest that a search found in this cell.", "The band gap is indirect, from the zone-boundary point k = (0.5, 0.5, −0.5) to Γ. Both edges of the gap belong to the minority spin. The least direct gap within one spin lies at a point near k = (0.03, −0.31, 0.44). Here k is in the reciprocal axes of the conventional cell."]}, "run_times": {"relaxation_and_ground_state": ["The learned potential PET-OMat, first guess at the structure, which DFT may not use (30 atoms): 18 s on 4 vCPUs (AMD EPYC).", "r²SCAN+U single point, 65 runs: from 13 s (30 atoms, 16 k-points, spin-polarised, light settings) to 3.5 min (30 atoms, 140 k-points, spin-polarised) on 16 vCPUs, summing to 99 min.", "r²SCAN+U search for the lowest filling of the orbitals, 2 runs (30 atoms, 12 k-points, spin-polarised, light settings): 2.9 to 48 min each on 4 vCPUs.", "r²SCAN+U relaxation, 2 runs (30 atoms, 80 k-points, spin-polarised): 6.5 min (12 steps) and 9.1 min (11 steps) on 16 vCPUs (Intel Xeon).", "r²SCAN+U single point with band energies, 2 runs (30 atoms, 140 k-points, spin-polarised): 2.4 min (bands at 60 k-points) and 3.5 min (bands at 235 k-points) on 16 vCPUs (Intel Xeon).", "Together these used 36 vCPU-hours."]}}